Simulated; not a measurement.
{"material": "amorphous SiO₂/largely crystalline HfO₂ with an oxide layer of 50% Ca and 50% Mg, at 10.9×10¹⁴ cations/cm²", "family": "thinner and thicker dipole layers between amorphous silica and largely crystalline hafnia", "design": {"dopant": "Ca", "codopant": "Mg", "share": 50, "cations": 12}, "added_cations_1e14_per_cm2": {"Ca": 5.44, "Mg": 5.44}, "method": "Learned potentials made this structure. NEP89 quenched the two films, and PET-MAD relaxed them, and then, with every mass set to 25 u, melted the middle of the stack at 5000 K, held it at 3200 K for 4.5 ps, cooled it to 1400 K in 9 ps and then to 100 K, and relaxed it. r²SCAN at 500 eV (PAW, Γ point, dipole correction) then relaxed it for up to 12 steps, towards 0.12 eV/Å. Atoms tagged 0 stayed where the potentials put them, and those tagged 2 moved as one body. The undoped stacks' and crystalline oxides' values were calculated beforehand in the DFT code, with the same PAW files. A threshold shift is the vacuum step of a blank, which is the same stack with a layer of HfO₂, less this stack's. The blank's layer has as many cations as this one. What HSE06 adds to the blank is taken from a blank with eight. No cell was tested for whether bonds still join the silica to the hafnia.", "check_against_measurements": "At this dose the method failed its check. With La, Al and Y, mean shifts from the blank were 0.37 V off, where predicting no shift gives 0.29, though the three came out in the measured order. From the stack with no layer, which wasn't the check's zero, they were 0.20 V off. The measured values were interpolated or scaled from other doses, and the other elements and quantities are unchecked at this one. No measured shift was compared for Ca. Measured with Mg alone, in other stacks: −0.2 V (Ritzenthaler et al., ICICDT 2015) and −0.5 V (Sato et al., VLSI Symposium 2008), both at unknown doses.", "limits": "There is no silicon channel, gate metal or fixed charge, and the layer was put at the interface by hand. The potentials have no explicit long-range electrostatics. PET-MAD's energies favour large dipoles more than r²SCAN's do, so it probably exaggerates differences between layers. The slab's free faces can set its gap. The melt's height is fixed by an assumed volume for each oxide, which the added thickness mostly repeats.", "note": "This is one small glass. Its step scatters from glass to glass by 0.6 to 1.2 V, depending on the layer, so only the mean of many is a prediction. A state's shares are as the DFT code divides it among the atoms, and another division would give other shares.", "zero_of_the_shifts": "The blank only adds HfO₂ to HfO₂, which should shift nothing, yet its vacuum step lies 0.41 ± 0.05 V from that of the stack with no layer, for an unknown cause. So the zero of these shifts is unsure by about that much, and those from the blank were mostly more negative than the measured ones.", "threshold_shift_of_all_cells_V": {"mean": -1.0, "standard_error": 0.08, "cells": 127, "mean_from_the_stack_with_no_layer": -0.579}, "r2SCAN": {"vacuum_step_hafnia_less_silica_eV": -1.245, "slab_gap_eV": 4.234, "highest_filled_state_shares": {"O": 0.94, "Si": 0.04, "Hf": 0.0, "Ca": 0.02, "Mg": 0.0}, "lowest_empty_state_shares": {"O": 0.54, "Si": 0.04, "Hf": 0.3, "Ca": 0.06, "Mg": 0.07}, "threshold_shift_V": -0.671, "largest_force_left_eV_per_angstrom": 0.055, "dopants": {"Ca": {"effective_coordination_number": 4.9, "oxygen_bond_angstrom": 2.355, "share_of_its_oxygens_on_Si": 0.74, "share_of_its_oxygens_on_Hf": 0.37}, "Mg": {"effective_coordination_number": 4.75, "oxygen_bond_angstrom": 2.066, "share_of_its_oxygens_on_Si": 0.48, "share_of_its_oxygens_on_Hf": 0.6}}, "Si_O_Si_bridges": 38, "oxygens_on_one_Si": 20, "O_O_bonds": 0}, "structure_from_the_learned_potentials": {"cell_angstrom": [10.5, 10.5, 29.0], "elements": "O Si Si Si O O O Si O O O Si Si O Si O Si Si Si O Si O O Si O O O Si Si O O O O O Si O O Si O O Si O O O O Si O O Si O O O O Si O Si O O O Si Si O O Si O O O O O O O O O O O O O O O Hf O O O Hf O O O Hf O O Hf O Hf O O O O Hf O O O Hf O O Hf O O Hf Hf Hf O O O Hf O Hf O O O O O Hf Hf Hf Hf O O O Hf Hf O O Hf O O O Hf Hf Hf O Hf O O O Ca Ca O Ca Ca Ca O O O Mg Mg Mg O O O Mg Ca Mg O O Mg O O O", "tags": "001111000001101110010001101001100011101001111100110101001111100011011110122121111112121212212111211222211221211221212212121221111222122211212221111111111111111111111111", "positions_angstrom": [[3.377, 3.662, 5.833], [4.443, 4.417, 6.817], [7.334, 6.76, 8.91], [4.989, 2.525, 14.267], [10.37, 6.759, 11.988], [2.351, 7.749, 11.491], [4.053, 10.207, 8.282], [3.452, 9.07, 7.279], [10.32, 10.194, 5.646], [0.429, 7.787, 6.93], [9.6, 4.135, 7.144], [4.995, 8.66, 12.615], [5.003, 10.13, 9.669], [0.727, 4.237, 5.189], [5.324, 2.051, 11.446], [4.538, 1.0, 10.431], [0.698, 7.922, 11.263], [1.226, 7.245, 8.278], [0.24, 4.218, 8.263], [2.356, 5.591, 12.972], [5.361, 7.169, 6.761], [0.87, 9.965, 8.101], [9.397, 2.346, 5.156], [2.026, 5.785, 14.656], [0.636, 1.316, 10.082], [4.699, 8.564, 6.375], [8.571, 0.927, 13.765], [9.644, 3.925, 5.558], [10.428, 0.563, 8.777], [3.758, 9.302, 13.426], [9.046, 0.054, 9.39], [4.219, 6.012, 6.694], [7.773, 5.666, 7.789], [6.551, 6.678, 5.769], [3.082, 2.476, 16.726], [4.895, 3.49, 10.827], [10.252, 3.728, 9.692], [0.819, 9.331, 6.601], [6.88, 1.888, 11.64], [2.749, 7.837, 8.116], [1.814, 3.294, 6.036], [8.291, 8.104, 8.719], [3.767, 2.791, 15.303], [6.398, 8.85, 13.347], [8.187, 3.79, 15.642], [3.211, 6.436, 11.846], [6.019, 4.172, 6.424], [0.948, 5.666, 8.374], [7.94, 9.372, 9.638], [6.523, 10.065, 9.198], [9.992, 1.498, 7.523], [0.515, 9.452, 11.761], [1.41, 1.772, 5.625], [3.7, 4.079, 9.926], [2.364, 9.515, 6.15], [7.235, 5.285, 6.279], [4.636, 6.95, 12.568], [2.32, 3.285, 10.352], [0.586, 7.827, 9.642], [0.768, 2.895, 10.649], [8.131, 5.376, 15.206], [4.112, 3.984, 8.342], [5.928, 7.349, 8.289], [10.37, 1.303, 5.942], [7.292, 6.275, 10.404], [1.781, 1.556, 16.553], [1.483, 3.366, 7.634], [8.054, 9.124, 11.195], [4.751, 9.094, 10.969], [0.206, 3.09, 12.13], [3.474, 5.598, 10.494], [8.346, 4.826, 5.163], [10.362, 1.339, 18.193], [3.388, 5.303, 22.027], [10.387, 0.052, 22.024], [8.692, 1.696, 20.102], [6.886, 7.83, 21.836], [4.042, 1.672, 17.785], [3.486, 6.148, 15.261], [3.304, 8.097, 19.633], [5.295, 6.609, 20.211], [1.696, 1.378, 20.033], [1.533, 9.164, 19.64], [10.388, 3.829, 23.412], [3.428, 6.471, 18.328], [8.636, 2.535, 23.784], [10.013, 9.285, 17.962], [1.637, 1.166, 22.306], [5.135, 9.06, 19.678], [5.136, 7.788, 23.792], [3.388, 3.828, 23.409], [7.139, 9.322, 18.122], [5.139, 1.165, 22.306], [4.85, 3.95, 19.793], [8.676, 9.282, 20.088], [5.56, 9.491, 16.211], [3.386, 2.576, 21.823], [1.6, 5.326, 18.614], [6.71, 1.346, 18.301], [1.641, 4.975, 23.843], [3.387, 0.05, 22.021], [8.637, 6.421, 22.324], [1.636, 2.535, 23.777], [4.943, 1.298, 20.212], [10.309, 8.041, 19.714], [8.638, 10.232, 23.84], [10.388, 5.305, 22.031], [6.998, 8.045, 19.735], [10.386, 9.085, 23.419], [1.364, 10.371, 17.873], [3.324, 9.503, 17.955], [5.137, 2.534, 23.778], [10.38, 2.58, 21.825], [10.272, 7.94, 16.248], [5.138, 4.974, 23.842], [8.534, 0.307, 18.521], [10.378, 7.832, 21.837], [8.635, 7.789, 23.798], [8.712, 5.304, 13.673], [6.886, 2.578, 21.824], [1.737, 3.933, 20.024], [8.637, 1.168, 22.309], [7.47, 10.459, 14.988], [5.14, 6.417, 22.32], [6.889, 3.827, 23.412], [1.28, 9.34, 16.198], [6.773, 6.781, 18.093], [8.384, 0.949, 16.491], [5.273, 10.364, 18.081], [3.387, 9.083, 23.415], [6.889, 5.303, 22.028], [1.638, 10.23, 23.837], [0.068, 2.643, 19.734], [5.136, 10.23, 23.838], [1.635, 7.789, 23.79], [8.639, 4.976, 23.844], [5.308, 5.444, 18.616], [3.442, 2.562, 19.728], [6.888, 9.083, 23.418], [1.598, 6.661, 20.2], [1.638, 6.418, 22.32], [6.888, 0.05, 22.024], [3.385, 7.828, 21.835], [8.682, 6.632, 20.019], [9.247, 0.402, 11.775], [7.824, 3.06, 13.292], [0.32, 6.877, 18.0], [3.362, 8.628, 15.601], [8.05, 7.175, 12.248], [2.62, 10.279, 11.816], [5.642, 3.919, 13.805], [1.071, 7.083, 14.932], [2.785, 3.825, 17.618], [6.922, 7.885, 16.435], [7.1, 2.596, 16.785], [5.096, 5.706, 14.246], [6.952, 4.133, 18.268], [10.253, 4.172, 18.36], [8.527, 8.756, 15.509], [6.573, 2.671, 19.802], [10.338, 2.846, 16.208], [8.556, 5.444, 18.243], [6.143, 1.697, 15.08], [4.48, 1.778, 12.882], [0.111, 4.998, 12.968], [6.698, 6.199, 15.225], [1.074, 4.5, 14.897], [8.997, 6.183, 16.338]]}, "structure_after_r2SCAN": {"cell_angstrom": [10.5, 10.5, 29.0], "elements": "O Si Si Si O O O Si O O O Si Si O Si O Si Si Si O Si O O Si O O O Si Si O O O O O Si O O Si O O Si O O O O Si O O Si O O O O Si O Si O O O Si Si O O Si O O O O O O O O O O O O O O O Hf O O O Hf O O O Hf O O Hf O Hf O O O O Hf O O O Hf O O Hf O O Hf Hf Hf O O O Hf O Hf O O O O O Hf Hf Hf Hf O O O Hf Hf O O Hf O O O Hf Hf Hf O Hf O O O Ca Ca O Ca Ca Ca O O O Mg Mg Mg O O O Mg Ca Mg O O Mg O O O", "tags": "001111000001101110010001101001100011101001111100110101001111100011011110122121111112121212212111211222211221211221212212121221111222122211212221111111111111111111111111", "positions_angstrom": [[3.377, 3.662, 5.833], [4.443, 4.417, 6.817], [7.336, 6.758, 8.904], [5.098, 2.378, 14.097], [10.453, 6.785, 11.988], [2.421, 7.729, 11.454], [4.053, 10.207, 8.282], [3.452, 9.07, 7.279], [10.32, 10.194, 5.646], [0.429, 7.787, 6.93], [9.6, 4.135, 7.144], [5.052, 8.608, 12.529], [5.036, 10.127, 9.618], [0.727, 4.237, 5.189], [5.392, 2.04, 11.314], [4.587, 1.032, 10.294], [0.782, 7.941, 11.256], [1.226, 7.245, 8.278], [0.24, 4.218, 8.263], [2.45, 5.478, 12.839], [5.361, 7.169, 6.761], [0.87, 9.965, 8.101], [9.397, 2.346, 5.156], [2.189, 5.592, 14.537], [0.657, 1.307, 10.06], [4.699, 8.564, 6.375], [8.61, 0.871, 13.605], [9.644, 3.925, 5.558], [10.428, 0.563, 8.777], [3.84, 9.225, 13.382], [9.051, 0.054, 9.374], [4.219, 6.012, 6.694], [7.773, 5.666, 7.789], [6.551, 6.678, 5.769], [3.212, 2.343, 16.5], [4.911, 3.504, 10.813], [10.271, 3.719, 9.696], [0.819, 9.331, 6.601], [6.947, 1.867, 11.448], [2.749, 7.837, 8.116], [1.814, 3.294, 6.036], [8.309, 8.083, 8.695], [3.835, 2.688, 15.061], [6.473, 8.809, 13.223], [8.26, 3.652, 15.422], [3.267, 6.408, 11.754], [6.019, 4.172, 6.424], [0.948, 5.666, 8.374], [7.976, 9.347, 9.623], [6.559, 10.026, 9.179], [9.992, 1.498, 7.523], [0.655, 9.467, 11.771], [1.41, 1.772, 5.625], [3.713, 4.069, 9.906], [2.364, 9.515, 6.15], [7.235, 5.285, 6.279], [4.702, 6.904, 12.457], [2.341, 3.276, 10.348], [0.598, 7.841, 9.643], [0.797, 2.871, 10.628], [8.233, 5.238, 14.992], [4.112, 3.984, 8.342], [5.928, 7.349, 8.289], [10.37, 1.303, 5.942], [7.291, 6.288, 10.402], [1.878, 1.466, 16.379], [1.483, 3.366, 7.634], [8.166, 9.089, 11.172], [4.777, 9.119, 10.93], [0.225, 3.032, 12.109], [3.497, 5.608, 10.384], [8.346, 4.826, 5.163], [10.422, 1.139, 17.91], [3.474, 5.059, 21.727], [10.472, -0.192, 21.724], [8.791, 1.476, 19.831], [6.972, 7.587, 21.537], [4.184, 1.489, 17.499], [3.667, 5.898, 15.107], [3.391, 7.895, 19.364], [5.354, 6.379, 19.917], [1.796, 1.154, 19.688], [1.61, 8.946, 19.384], [10.473, 3.585, 23.113], [3.494, 6.315, 18.036], [8.721, 2.292, 23.484], [10.104, 9.087, 17.704], [1.723, 0.922, 22.007], [5.232, 8.836, 19.404], [5.222, 7.544, 23.493], [3.474, 3.584, 23.11], [7.244, 9.081, 17.846], [5.224, 0.921, 22.007], [4.96, 3.742, 19.572], [8.754, 9.042, 19.824], [5.659, 9.312, 15.974], [3.471, 2.333, 21.524], [1.676, 5.128, 18.332], [6.808, 1.121, 18.068], [1.727, 4.732, 23.544], [3.473, -0.194, 21.721], [8.723, 6.177, 22.024], [1.722, 2.291, 23.478], [5.022, 1.068, 19.916], [10.388, 7.819, 19.432], [8.723, 9.988, 23.541], [10.474, 5.061, 21.732], [7.07, 7.796, 19.44], [10.472, 8.841, 23.12], [1.456, 10.211, 17.663], [3.409, 9.33, 17.712], [5.223, 2.29, 23.479], [10.465, 2.337, 21.526], [10.385, 7.814, 16.009], [5.223, 4.731, 23.543], [8.613, 0.089, 18.264], [10.464, 7.588, 21.538], [8.72, 7.545, 23.499], [8.841, 5.182, 13.479], [6.972, 2.335, 21.524], [1.82, 3.712, 19.728], [8.722, 0.924, 22.01], [7.519, 10.287, 14.749], [5.225, 6.173, 22.021], [6.974, 3.584, 23.112], [1.358, 9.252, 15.939], [6.785, 6.543, 17.796], [8.466, 0.759, 16.256], [5.367, 10.162, 17.832], [3.473, 8.84, 23.116], [6.975, 5.06, 21.729], [1.724, 9.987, 23.538], [0.158, 2.436, 19.439], [5.222, 9.986, 23.539], [1.72, 7.545, 23.491], [8.725, 4.733, 23.545], [5.322, 5.21, 18.325], [3.547, 2.366, 19.445], [6.973, 8.839, 23.119], [1.679, 6.429, 19.914], [1.723, 6.174, 22.021], [6.974, -0.194, 21.724], [3.471, 7.584, 21.536], [8.765, 6.389, 19.702], [9.404, 0.348, 11.699], [7.982, 2.998, 13.046], [0.453, 6.703, 17.71], [3.424, 8.393, 15.471], [8.124, 7.141, 12.242], [2.746, 10.351, 11.873], [5.792, 3.746, 13.623], [1.294, 6.928, 14.812], [3.04, 3.701, 17.419], [7.033, 7.71, 16.185], [7.173, 2.402, 16.545], [5.225, 5.538, 14.006], [6.992, 3.906, 17.974], [10.334, 3.971, 18.076], [8.642, 8.593, 15.201], [6.648, 2.47, 19.527], [10.369, 2.57, 15.918], [8.6, 5.197, 17.964], [6.178, 1.505, 14.932], [4.556, 1.643, 12.723], [0.224, 4.978, 12.864], [6.825, 6.088, 14.918], [1.202, 4.341, 14.78], [9.073, 6.06, 16.123]]}, "run_times": ["melt and quench of 2 cells with the learned potential PET-MAD, 64 runs (168 atoms): 3,122 to 6,261 s each on 4 vCPUs (AMD EPYC, Intel Xeon).", "r²SCAN relaxation, 127 runs (168 atoms): 114 to 1,164 s each on 16 vCPUs (AMD EPYC, Intel Xeon).", "HSE06 single point, 4 runs (168 atoms): 612 to 856 s each on 16 vCPUs (AMD EPYC, Intel Xeon)."]}